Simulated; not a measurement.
{"fragment": "SiH3N(CH3)2", "formula": "SiC2H9N", "covered_by": "Mo*, 24 in the cell, or 17.7 a nm²", "face": "Mo₃Si(110)", "about": "Part of a network of reactions for the thermal atomic layer deposition of Mo3Si on itself. The slab was cut from the crystal at rev-vdW-DF2's lattice (a = 4.891 Å), and is 6.7 Å thick, with its lowest 44% of atoms held and Si outermost. In rev-vdW-DF2 it had the lowest surface energy of 15 endings of 5 low-index faces that aren't polar, each in its smallest cell, at chemical potentials midway between those of the film's equilibria with its two neighbouring solids. In rev-vdW-DF2's tests of this slab with Cl, CO and an adatom, a finer k-mesh than the energies' moved an energy of adsorption by up to 0.008 eV (0.5%), a wider cell (where the site was the same) by 0.005 eV (0.3%), and more held layers by 0.05 eV (3.1%), where the percentages are of those energies' mean size.", "method": "Plane-wave PAW DFT in our DFT code. rev-vdW-DF2 made the structures and vibrations, from starts that learned potentials proposed, and r²SCAN+rVV10, optB88-vdW and RPBE are single points on those structures. optB88-vdW is close kin to rev-vdW-DF2, so their agreement shows little. RPBE has no dispersion, so it binds large fragments too weakly, to the slab and to each other. A star marks what is adsorbed. Energies are electronic, with no zero-point energy unless they say so. PET-MAD ran with D3 dispersion. The slab is Mo48Si24, with its lowest 32 atoms held, in a cell of 1.35 nm² by 27.5 Å, with a dipole correction. Its k-mesh is 2×2 shifted for structures and 3×3 shifted for energies, which are extrapolated from a Gaussian smearing of 0.2 eV. Each energy had a search for lower electronic states. rev-vdW-DF2's also tested for a magnet, and the other methods have spin only where it found one. In a bond or a structure the slab's atoms are marked (s) and the layer's (l), and z is from the slab's highest atom under the layer alone. Atoms count as bonded within 1.22 times the sum of their covalent radii plus 0.1 Å, and hollows of different stacking aren't told apart. Wavenumbers are with the slab held still, so by the reduced mass the stretch of a bond to one of its atoms is too low, by up to about half where that atom is much the lighter. The layer is held still too, so the stretch of a heavy atom's bond to one of its light atoms can be several times too low. The layer serves as the surface. Its atoms stay near their places in the lowest arrangement found in which all touch the slab, and none of the slab's moves by over about 1.8 Å. Each energy is taken against that layer alone. Whatever the equation names is added to the whole layer. Whether such a layer would form, or last at a process's temperature, isn't tested here.", "the_layer_alone_in_rev-vdW-DF2": {"copies_by_their_bonds": {"Mo to 3 Mo and 3 Si": 8, "Mo to 2 Mo and 2 Si": 8, "Mo to 1 Si": 8}, "contacts_of_bonding_length_between_copies": {"Mo–Mo": 80}}, "known_errors": ["Against 9 binding energies of H, O and small molecules on Ru, Rh and Ir, derived from measurements, the mean absolute error was 0.33 eV (29% of the mean size) in rev-vdW-DF2, 0.49 (43%) in r²SCAN+rVV10, 0.33 (29%) in optB88-vdW and 0.29 (25%) in RPBE. In rev-vdW-DF2, all of them were too strong. RPBE's error is mostly that of NH₃ and two alkanes, which it binds too weakly or not at all. In rev-vdW-DF2, 7 differences between them of over 0.2 eV (0.61 on average) were 25% off, and 100% had the right sign. So rev-vdW-DF2 missed our pass mark (0.2 eV and 25%, with differences under 50% off and 85% right in sign). Trends between faces are barely tested. No measured case had a halogen, a precursor or a large ligand, or was on Mo or a compound.", "That check is of clean faces. Among spectators only two values were checked, water's binding among O on Ru and CO's barrier to burning among O on Rh (with 0.44 of a layer, against the measured 0.5), and the mean absolute error was 0.18 eV (20% of the mean size) in rev-vdW-DF2, 0.33 (37%) in r²SCAN+rVV10, 0.18 (21%) in optB88-vdW and 0.27 (30%) in RPBE. These are too few for a pass.", "A lower arrangement may exist. A fragment that is no step's reactant has seldom had such a start.", "Of 161 random states and tops on covered faces, a search twice as long from another seed found one lower by over 0.1 eV for 29 (18%), by 1.12 eV at most, and only a higher one for 25. It found one for 1 of the 2 that had none.", "In 14 random cases with no spin in the narrower cells, VASP's r²SCAN+rVV10 gave the saddles' heights over their two ends within 0.008 eV of this program's on average (1.0% of their mean size), and 0.04 eV at worst."], "search": "The learned potential PET-MAD relaxed 112 starts, and then 64 changes to the lowest. The starts brought the free molecule down onto the layer, and as that could bond its centre to the surface, 48 more were docked. Another learned potential relaxed the lowest again, with more starts. DFT relaxed 2 of the proposed structures.", "reaction": "SiH3N(CH3)2(g) → SiH3N(CH3)2*", "its_energy_eV": {"covered": {"rev-vdW-DF2": -3.51, "r²SCAN+rVV10": -3.9, "optB88-vdW": -3.39, "RPBE": -2.35, "range": "1.55 eV, 47% of their mean size (0.51 eV without RPBE)", "signs": "agree"}, "clean": {"rev-vdW-DF2": -2.26, "r²SCAN+rVV10": -2.46, "optB88-vdW": -2.1, "RPBE": -1.1}}, "rise_from_the_clean_face_eV": {"rev-vdW-DF2": -1.25, "r²SCAN+rVV10": -1.44, "optB88-vdW": -1.29, "RPBE": -1.25, "range": "0.19 eV, 15% of their mean size (0.19 eV without RPBE)", "signs": "agree"}, "in_rev-vdW-DF2": {"bonded": "N to 1 Mo; Si to 4 Mo; H to 1 Mo (×2)", "bonded_on_the_clean_face": "N to 1 Si; Si to 2 Mo and 2 Si; H to 1 Mo (×2)", "bonds_to_the_slab_Å": {"N5–Mo(l)": [2.16], "Si10–Mo(l)": [2.75, 2.76, 2.76, 2.78], "H11–Mo(l)": [1.8], "H13–Mo(l)": [1.79]}, "own_bonds_Å": {"C1–N5": 1.48, "N5–C6": 1.48, "N5–Si10": 1.94, "Si10–H11": 1.8, "Si10–H12": 1.5, "Si10–H13": 1.81}, "bader_charge_e": -0.75, "bader_charges_e": {"C1": 0.29, "N5": -1.31, "C6": 0.29, "Si10": 1.54}, "work_function_eV": {"the_layer_alone": 4.19, "with_it": 3.98}, "wavenumbers_cm-1": "87 105 107 155 171 189 210 256 344 347 407 500 503 637 702 738 819 882 906 1004 1070 1098 1131 1195 1381 1407 1418 1426 1437 1443 1654 1673 2066 2902 2904 2971 2974 3031 3035", "structure_Å": "C1 0.00 0.00 5.43; H2 0.64 -0.68 4.86; H3 0.57 0.91 5.67; H4 -0.30 -0.50 6.37; N5 -1.20 0.38 4.65; C6 -1.93 1.41 5.43; H7 -2.31 0.98 6.37; H8 -1.25 2.24 5.66; H9 -2.78 1.81 4.85; Si10 -2.25 -1.06 3.87; H11 -0.78 -2.04 4.20; H12 -2.81 -1.84 5.03; H13 -3.64 0.04 4.21; Mo(l) -0.82 0.91 2.59; Mo(l) -0.27 -2.47 2.53; Mo(l) -2.01 -0.75 1.15; Mo(l) -4.22 0.33 2.53"}, "doubts": ["Some of these results are doubtful; see the notes after them."], "notes_on_the_results": {"doubts": ["On PET-MAD 77 of 112 starts of SiH3N(CH3)2* broke up, so it may split as it lands. Its state is only the lowest that stayed whole."]}, "run_times": ["a search for a fragment's layers with the learned potential PET-MAD (100 atoms): 3,486 s on 16 vCPUs (AMD EPYC).", "anneals by molecular dynamics, and relaxations with a learned potential, and not DFT (96 atoms): 92 s on one shared H100.", "relaxations with a learned potential, and not DFT, 2 runs (96 to 109 atoms): 1 to 32 s each on one shared H100.", "rev-vdW-DF2 relaxation of a slab in our DFT code, 6 runs (96 to 109 atoms): 214 to 1,233 s each on 16 vCPUs (AMD EPYC, Intel Xeon).", "rev-vdW-DF2 single point on a slab in our DFT code, with a search for lower electronic states, 4 runs (96 to 109 atoms): 47 to 741 s each on 16 vCPUs (AMD EPYC, Intel Xeon).", "a search for a fragment's poses with the learned potential PET-MAD (109 atoms): 2,344 s on 16 vCPUs (Intel Xeon).", "r²SCAN+rVV10 single point on a slab in our DFT code, with a search for lower electronic states, 2 runs (96 to 109 atoms): 383 to 1,498 s each on 16 vCPUs (Intel Xeon).", "optB88-vdW single point on a slab in our DFT code, with a search for lower electronic states, 2 runs (96 to 109 atoms): 114 to 122 s each on 16 vCPUs (Intel Xeon).", "RPBE single point on a slab in our DFT code, with a search for lower electronic states, 2 runs (96 to 109 atoms): 61 to 126 s each on 16 vCPUs (AMD EPYC, Intel Xeon).", "rev-vdW-DF2 force constants of an adsorbate by finite differences in our DFT code, 3 runs (109 atoms): 368 to 1,666 s each on 16 vCPUs (AMD EPYC, Intel Xeon)."]}